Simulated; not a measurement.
{"formula": "NbFe4In", "space_group": "F-43m", "property": "plasma frequency and Fermi velocity", "method": {"name": "r²SCAN", "program": "The DFT code and BoltzTraP2 26.3.1", "known_error": "In our tests on 28 metals, its plasma frequencies missed the measured ones by 13% in the median and were mostly too high, most of all in the magnets Fe and FeSn, at 1.7 and 2.6 times the measured."}, "notes": ["BoltzTraP2 interpolated the bands from 560 irreducible k-points. The sums over the Fermi surface are at 300 K, without spin–orbit coupling. The plasma frequency is Drude's, unscreened. All electrons are taken to have one mean free path λ, which isn't calculated. Correlations that make electrons heavier are left out.", "These are the figures of the magnetic order that is given, and can change much with that order.", "The remaining notes are on the crystal's structure and ground state.", "r²SCAN puts the magnetic metals Cr, Fe and Co too low in energy beside many of their compounds, so one that has been made can seem unstable, most of all where that element is among its competing phases.", "r²SCAN can give a metal moments that are too large, or that the real one lacks, and can choose the wrong order."], "values": {"plasma_frequency_eV": 2.39, "rms_fermi_velocity_1e5_m_per_s": 2.84, "resistivity_times_mean_free_path_1e-16_ohm_m2": 26.8, "spin_polarisation_of_current_percent": 58}, "structure": {"cell": {"a": 6.946}, "sites": [["Nb", "4a", 0, 0, 0], ["Fe", "16e", 0.6252, 0.6252, 0.6252], ["In", "4c", 0.25, 0.25, 0.25]], "relaxed_in": "r²SCAN", "starting_structure": "a calculated one from the Alexandria database"}, "ground_state": {"method": "r²SCAN", "program": "dft", "energy_above_hull_meV_per_atom": 25, "magnetic_order": "ferrimagnetic"}, "notes_on_the_results": {"notes": ["The mean plasma frequency is 2.12 eV for the majority spin and 1.10 eV for the minority spin, which add in squares. In these sums the two spins have 0.24 and 0.14 states per eV and atom, with root-mean-square velocities of 3.19 and 2.13 × 10⁵ m/s. With one relaxation time, the current's spin polarisation is 58%, in favour of the majority spin."]}, "run_times": {"this_property": ["r²SCAN single point with band energies, 2 runs (6 atoms, 1,024 k-points, spin-polarised): 18 s (bands at 45 k-points) and 24 s (bands at 104 k-points) on 4 vCPUs (AMD EPYC).", "r²SCAN single point with band energies, 5 runs (6 atoms, 1,024 k-points, spin-polarised): from 16 s (bands at 220 k-points) to 23 s (bands at 560 k-points) on 16 vCPUs (AMD EPYC), summing to 96 s.", "BoltzTraP2, band interpolation and Boltzmann transport, 4 runs (6 atoms, 10 bands): from 6 s (45 irreducible k-points) to 10 s (560 irreducible k-points) on 4 vCPUs (AMD EPYC), summing to 28 s.", "Together these used 30 vCPU-minutes."]}}